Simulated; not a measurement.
{"formula": "TmWC2", "space_group": "Pnma", "property": "orbital make-up of the electronic states", "method": {"name": "r²SCAN, with Löwdin's projections of the states", "program": "our DFT code", "known_error": "In our tests on 61 crystals, our DFT code and VASP agreed within 0.05 eV on a centre and 1 point on a share nine times in ten, but another choice of orbitals often changes a share by 10 to 60% of itself, and typically moves a centre by 0.1 eV, or by 0.3 for an early metal's d and 0.7 for a metal's p."}, "notes": ["Our DFT code projects the states on free atoms' orbitals, made orthogonal by Löwdin's method, and our own script averages over energy, so counts and shares are approximate.", "A shell's centre is the mean energy of the middle 80% of its filled states, over all its element's atoms, and its marks are the means around their 10% and 90% points. Its count includes its share of the bonds, so a formally empty shell has one too.", "Energies are from the Fermi level, and states are counted down to −17 eV. A shell may have gaps between its marks, so its centre is a mean and needn't be a level. Weight in a distant band can pull a mark far out, and the centre too.", "Densities of states are of both spins, and are converged to about 5%, except beside narrow peaks and in dips. Those at the Fermi level are averaged over about 0.1 eV, so beside a steep edge they take in its tail.", "The rest of the states lies in shells that aren't named, such as most elements' outer s, or in no orbital, as between the atoms. Most metals' empty p shells aren't projected on, so their neighbours' counts and shares take in part of that weight.", "The d shell of Tm is wide enough to take in part of the neighbours' states, so its weight in the filled states and at the Fermi level can be too high.", "These states are calculated without spin–orbit coupling, which would split W 5d.", "The remaining notes are on the crystal's structure and ground state.", "Tm is calculated as trivalent, with its 4f electrons held in the core, so their moment and levels are left out. Its PAW file is pslibrary's, regenerated with an added f projector that was set by agreement with VASP.", "The ground state's values with spin–orbit coupling are our DFT code's without it, plus the changes that VASP finds in r²SCAN, since our DFT code can't add it with our PAW files that hold 4f electrons in the core."], "structure": {"cell": {"a": 5.663, "b": 3.321, "c": 10.703}, "sites": [["Tm", "4c", 0.0866, 0.25, 0.1372], ["W", "4c", 0.4004, 0.25, 0.8892], ["C", "4c", 0.1583, 0.25, 0.753], ["C", "4c", 0.2281, 0.25, 0.4857]], "relaxed_in": "r²SCAN", "starting_structure": "a calculated one from the Materials Project"}, "values": {"filled_shells": {"Tm 5d": {"electrons_per_atom": 2.1, "centre_eV": null, "lower_mark_eV": null, "upper_mark_eV": -0.9}, "W 5d": {"electrons_per_atom": 4.6, "centre_eV": null, "lower_mark_eV": null, "upper_mark_eV": -1.2}, "C 2p": {"electrons_per_atom": 3.2, "centre_eV": -3.74, "lower_mark_eV": -5.8, "upper_mark_eV": -1.4}}, "states_at_the_fermi_level_per_eV_per_atom": 0.28, "mean_states_per_eV_per_atom_in_ranges_from_the_fermi_level": {"−1.5 to 0 eV": 0.26, "−0.3 to 0 eV": 0.25, "0 to 0.3 eV": 0.35, "0 to 1.5 eV": 0.28}, "shares_at_the_fermi_level_percent": {"W 5d": 43, "C 2p": 29, "Tm 5d": 24, "the rest": 5}, "states_at_the_fermi_level_per_eV_per_atom_of_its_element": {"Tm 5d": 0.26, "W 5d": 0.48, "C 2p": 0.16}}, "ground_state": {"method": "r²SCAN", "program": "our DFT code", "energy_above_hull_meV_per_atom": 0, "magnetic_order_without_4f_moments": "none"}, "notes_on_the_results": {"notes": ["Part of Tm 5d lies far down, among the s bands, which pull its lower mark down to −11.2 eV, and can pull its centre too, which comes out at −4.35 eV, so neither is given as a value.", "Part of W 5d lies far down, among the s bands, which pull its lower mark down to −9.4 eV, and can pull its centre too, which comes out at −4.33 eV, so neither is given as a value.", "Within 1.5 eV of the Fermi level the density of states, per eV and atom and averaged over about 0.1 eV, is highest (0.45) at +1.45 eV. Within 1.5 eV of the Fermi level it is lowest (0.14) at +0.85 eV."]}, "run_times": {"this_property": ["Our DFT code, r²SCAN single point with density of states (16 atoms, 308 k-points, 1,440-point k-mesh for the density of states): 38 s on 16 vCPUs (AMD EPYC)."]}}